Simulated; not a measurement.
{"material": "amorphous Ta₁O₂.₁₄N₀.₂₄ on InAs", "family": "amorphous insulators on silicon, germanium and other cubic channels", "design": {"channel": "InAs", "host": "Ta", "guest": null, "share": 0.5, "nitrogen": 0.1}, "what": "band alignment of amorphous Ta₁O₂.₁₄N₀.₂₄ and InAs(001), as the mean of 10 stacks", "method": "A stack is periodic, with two abrupt interfaces on InAs(001), and has no native oxide, interlayer, hydrogen or fixed charge. Both of the channel's faces end in In. The insulator has just enough extra anions to take the electrons of the faces' cut bonds. The insulator was melted and quenched between the faces by the learned potential PET-MAD, with every mass set to 25 u, under restraints that keep the channel whole, its back bonds free of anions, the anions apart and the film unpolarised. Then r²SCAN relaxed it for up to about eight steps at one k-point, with the channel's inner planes held, and lined up the two sides by the potentials at their atoms. The insulator's edges are medians over 6 cells of the glass alone, which PET-MAD quenched and r²SCAN relaxed. They are from PBE0 with 1/ε∞ of exact exchange, in one snapshot of PET-MAD's zero-point and 300 K vibrations. The channel's edges are HSE06's at r²SCAN's lattice, with the valence edge raised as spin–orbit coupling raises r²SCAN's. The code is our DFT code, but for the channel's lattice and spin–orbit shift and the glass's ε∞, which are VASP's. The optical permittivity is from r²SCAN in VASP.", "check_against_measurements": {"summary": "This method failed its check, against internal photoemission from one group on 12 channels and photoemission from seven groups on silicon. Between channels, a change in the insulator's conduction edge over the channel's valence edge was 0.68 eV off (root mean square), where 0.5 was allowed and predicting no change gives 0.70. A change of insulator was 0.69 eV off for electrons, against 0.64, and 0.87 for holes, against 0.92. Without silica, both were about twice as far off as predicting no change. Against internal photoemission, the conduction edges of insulators other than silica lay 0.5 eV too low on silicon, on average, and 0.5 eV too high on germanium. Barriers for holes were 0.7 eV too high on average, and Al₂O₃'s and HfO₂'s on silicon 0.9 to 2.3 eV too high. Nine of the alloy channels weren't compared, SiGe among them. The channel's gap, which the barrier for electrons subtracts, is unchecked, as are the density, the permittivity and the bonds.", "properties": {}}, "caveats": ["The potential feels no long-range field, and it sets where the ions near the interface end up, and so the interface's dipole. Melting eight pairs again in r²SCAN moved their mean barriers by up to 0.7 eV, and the standard errors leave that out.", "A stack has a gap if r²SCAN gives it over 0.3 eV at its one k-point. The others are averaged in, and the mean is unsound if they are the majority.", "By our own rule, a cell is partly crystallised if its cations' strongest Bragg peak is over half a perfect crystal's. Glassy ones have 0.15 to 0.4 of it, and some lie between.", "The hybrid's gaps of these glasses can miss those of real films by about 2 eV either way. Silica's is 9.9 eV against a measured 8.9 (Afanas'ev and Stesmans, 2000)."], "percent_of_stacks_with_a_gap": 100.0, "channel_gap_ev": 0.236, "values": {"electron_barrier_ev": 2.483, "hole_barrier_ev": 2.064, "insulator_gap_ev": 4.783, "density_g_cm3": 7.272, "optical_permittivity": 4.329}, "standard_errors_of_sampling": {"electron_barrier_ev": 0.085, "hole_barrier_ev": 0.112, "insulator_gap_ev": 0.091, "density_g_cm3": 0.101, "optical_permittivity": 0.048}, "standard_deviation_between_stacks_ev": 0.205, "with_the_glass_edges_from": {"r2scan": {"electron_barrier_ev": 1.841, "hole_barrier_ev": 1.242}, "hse06": {"electron_barrier_ev": 2.205, "hole_barrier_ev": 1.747}, "dielectric_dependent_pbe0_at_rest": {"electron_barrier_ev": 2.525, "hole_barrier_ev": 2.049}}, "partly_crystallised_but_counted_with_the_rest": {"stacks": "0 of 10", "cells_of_the_glass": "0 of 6"}, "definitions": "The barrier for holes is the channel's valence edge less the insulator's, and that for electrons is the insulator's conduction edge less the channel's. By our own rule, the glass's valence edge passes over one filled level for every 20 anions, which in oxides usually puts it 0.2 to 0.7 eV under the highest, and with nitrogen can put it further. Its conduction edge passes over up to as many empty levels that are spread over fewer than ten atoms.", "run_times": ["r²SCAN and HSE06 on the channel's crystal in our DFT code (8 atoms): 52 s on 16 vCPUs (AMD EPYC).", "melt, quench and vibrations of the glass with PET-MAD, 6 runs (98 atoms): 808 to 2,066 s each on 4 vCPUs (AMD EPYC, Intel Xeon).", "r²SCAN relaxation of the glass in our DFT code, 6 runs (98 atoms): 106 to 384 s each on 16 vCPUs (AMD EPYC).", "levels of the glass in our DFT code, once with HSE06 and twice with dielectric-dependent PBE0, 6 runs (98 atoms): 179 to 394 s each on 16 vCPUs (AMD EPYC).", "melt and quench of the insulator on the channel with PET-MAD, 10 runs (248 atoms): 438 to 1,393 s each on 16 vCPUs (AMD EPYC, Intel Xeon).", "r²SCAN relaxation of the stack in our DFT code, 10 runs (248 atoms): 301 to 1,187 s each on 16 vCPUs (AMD EPYC, Intel Xeon)."]}